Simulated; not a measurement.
{"molecule": "CoCl2(OMe2)", "what": "How dichloro(dimethyl ether)cobalt ionises, takes up an electron and breaks into ions, in the gas", "formula": "C2H6Cl2CoO", "ligands": {"OMe2": "dimethyl ether"}, "about": "Each species is calculated as one molecule in vacuum, in its lowest form found. Molecules are chosen to fill series, and some have never been made.", "series": ["The ions of MCl2(OMe2), in the gas", "The ions of CoCl2L (L neutral), in the gas", "Ions by the loss of Cl from MCl2(OMe2), in the gas", "Ions by the loss of Cl from CoCl2L (L neutral), in the gas", "Ions by the loss of OMe2 from MCl2(OMe2), in the gas", "Ions by the loss of L from CoCl2L (L neutral), in the gas"], "method": {"program": "PySCF 2.15.1, with density fitting. Our own code converges most of its orbitals, by direct minimisation, moves the atoms, and does some of its sums in a faster order.", "structures": "Relaxed in ωB97X-D3(BJ) and def2-TZVP (def2-SVP on C and H past 12 atoms), with core potentials beyond Kr, and with diffuse s and p functions for an anion. Differences of its forces gave the harmonic vibrations. Hirshfeld's charges and spins rest on spherical, spin-restricted Hartree–Fock atoms in their ground configurations, with fractional fillings.", "search": "A neutral's shapes, conformers and spins were searched with the learned potential OrbMol-v2, and then with DFT. Each ion was relaxed in its likely spins, first in def2-SVP, from the neutral's structure, from forms that the potential proposed and, with up to 8 atoms, from stretched and bent ones. It's the lowest form that any start reached, even if its bonds changed. Other isomers weren't searched for, and may lie lower.", "energies": "Differences of single points on those structures, with all electrons and scalar relativity (X2C), in x2c-TZVPPall with diffuse s, p and d functions (on H, x2c-TZVPall with a diffuse s). Each electronic state is the lowest found in ωB97X-D3(BJ), and the other methods start from it. Open shells are unrestricted, and so is a singlet where that was found to lower it. The main method is ωB97M-V, whose VV10 term is added after convergence, and B2GP-PLYP is a double hybrid. Each species has the spin that is lowest in ωB97M-V, unless all three other functionals put another lower. PBE0, and r²SCAN more so, tend to spread a hole or an extra electron too widely, which makes such ions too stable. An anion counts only if it holds its electron, in ωB97M-V and at its own structure, since the energy of one that doesn't depends on the basis.", "CCSD(T)": "On BHandHLYP's determinant of the same state, in x2c-QZVPPall with diffuse s to f functions (on H, x2c-TZVPPall with diffuse s and p). The empty orbitals are cut to the natural ones with fillings over about 10⁻⁴, and MP2 adds the rest. The valence is correlated, with the outer core of groups 1 to 12 and the filled d shell of groups 13 and 14. It isn't extrapolated to a complete basis.", "shared_terms": "Every method's value includes the same spin–orbit shift, from two-component X2C with Boettger's screening, in a split-valence basis, with 30% exact and 70% non-collinear Slater exchange, whose spin part is scaled where a transition metal's spin would otherwise change. In tests that scaling itself lowered a state by up to 0.14 eV (2% of an ionisation energy), and which states had it isn't recorded. The shift can also miss much of a degenerate level's lowering, which matters most in small radicals of heavy metals. Adiabatic values and thresholds are for 0 K, with the same unscaled zero-point energies. Vertical ones have none. An affinity is positive where the anion lies below the neutral.", "neutrals_whose_search_was_refined_in_PBE0-D3(BJ)_in_dft": ["CoCl2(OMe2)", "CoCl2", "Me2O"]}, "checks_against_measurements": ["On 24 measured vertical ionisation energies of transition metals' compounds (d⁰ and d¹⁰ halides and oxides, metallocenes and two carbonyls), ωB97M-V is off by a mean of 0.22 eV (2.3%), which passes the limit of 5% that was set beforehand, as do its trends. It had no case like this one, so this counts as unchecked.", "On 23 measured adiabatic ionisation energies of transition metals' compounds (small oxides, carbonyls, Cp compounds and three monofluorides), ωB97M-V is off by a mean of 0.22 eV (2.9%), which passes the limit of 5% that was set beforehand, as do its trends. It had no case like this one, so this counts as unchecked.", "On 36 measured adiabatic electron affinities of transition metals' compounds (mostly oxides and carbonyls, with only two halides), ωB97M-V is off by a mean of 0.20 eV (9.8%), which passes the limit of 12% that was set beforehand, as do its trends. It had no case like this one, so this counts as unchecked.", "On 14 measured vertical detachment energies (two thirds of them of metal halides' closed-shell anions), ωB97M-V is off by a mean of 0.13 eV (2.7%), but that is too few to judge. It gave no value for 1 more. Its mean signed error is -2.0%, and its largest is 0.22 eV. Its differences between related molecules are 17% off, and 5 of the 5 that are clearly not zero have the right sign. The other methods' mean errors are PBE0-D3(BJ) 11.1% on 14, r²SCAN-D4 15.0% on 14, B2GP-PLYP-D3(BJ) 5.4% on 14, CCSD(T) 1.2% on 14.", "On 16 measured thresholds of dissociative ionisation (of halomethanes, three hydrides and three carbonyls), ωB97M-V is off by a mean of 0.25 eV (2.1%), which passes the limit of 3% that was set beforehand, as do its trends. It had no case like this one, so this counts as unchecked.", "Vertical affinities and the other thresholds have no check of their own."], "check_of_the_search": "120 of these molecules, of up to 25 atoms, were drawn at random and calculated again from other starts, with twice the search. Of 63 main-group ones, 59 kept their ionisation energies and adiabatic affinity within 0.05 eV (about 0.5% of an ionisation energy), and in 1 a value changed by over 0.2 eV or only one search found the ion. Of 57 with a transition metal, 54 kept their ionisation energies and adiabatic affinity within 0.05 eV (about 0.5% of an ionisation energy), and in none a value changed by over 0.2 eV or only one search found the ion.", "check_in_a_second_code": "Psi4 1.11 repeated ωB97M-V's single points for 56 small molecules drawn at random, from its own first guess and with no search for the electronic state. Of 99 adiabatic ionisation energies and affinities, 88 agree within 0.02 eV (about 0.2% of an ionisation energy, or 1% of an affinity), and 9 differ by over 0.1 eV. In 8 of those Psi4's total energies are the higher, as they would be if it stopped in a higher state. The median difference is 0.3 meV. ", "doubts": ["Some of these results are doubtful; see the notes after them."], "ionisation": {"vertical_ionisation_energy": {"eV": {"ωB97M-V": 9.72, "PBE0-D3(BJ)": 9.34, "r²SCAN-D4": 8.76, "B2GP-PLYP-D3(BJ)": 9.64, "CCSD(T)": 9.61}, "agreement": "They agree on its sign, and span 0.96 eV (10% of ωB97M-V's).", "of_which_eV": {"spin–orbit": 0.0}}, "adiabatic_ionisation_energy": {"eV": {"ωB97M-V": 9.23, "PBE0-D3(BJ)": 8.91, "r²SCAN-D4": 8.33, "B2GP-PLYP-D3(BJ)": 9.12, "CCSD(T)": 8.99}, "agreement": "They agree on its sign, and span 0.90 eV (10% of ωB97M-V's).", "of_which_eV": {"zero-point": 0.01, "spin–orbit": 0.01}}, "the_ion's_relaxation_from_the_neutral's_structure_in_ωB97M-V_eV": -0.51, "the_orbital_that_is_emptied_in_ωB97M-V": {"percent_on": {"Co 3d": 76, "Cl 3p": 22}, "rms_radius_Å": 1.3, "without_that_electron_it_is_a": "quintet"}}, "attachment": {"vertical_electron_affinity": {"eV": {"ωB97M-V": 1.38, "PBE0-D3(BJ)": 1.28, "r²SCAN-D4": 1.52, "B2GP-PLYP-D3(BJ)": 1.61, "CCSD(T)": 1.35}, "agreement": "They agree on its sign, and span 0.33 eV (24% of ωB97M-V's).", "of_which_eV": {"spin–orbit": 0.0}}, "adiabatic_electron_affinity": {"the_ion_is": "loosely held pieces", "eV": {"ωB97M-V": 1.88, "PBE0-D3(BJ)": 1.8, "r²SCAN-D4": 1.93, "B2GP-PLYP-D3(BJ)": 2.02, "CCSD(T)": 1.74}, "agreement": "They agree on its sign, and span 0.28 eV (15% of ωB97M-V's).", "of_which_eV": {"zero-point": 0.04, "spin–orbit": 0.0}}, "anion's_vertical_detachment_energy": {"the_ion_is": "loosely held pieces", "eV": {"ωB97M-V": 2.91, "PBE0-D3(BJ)": 2.74, "r²SCAN-D4": 2.84, "B2GP-PLYP-D3(BJ)": 3.06, "CCSD(T)": 2.86}, "agreement": "They agree on its sign, and span 0.32 eV (11% of ωB97M-V's).", "of_which_eV": {"spin–orbit": 0.0}}, "the_ion's_relaxation_from_the_neutral's_structure_in_ωB97M-V_eV": -0.46, "the_extra_electron's_orbital_in_the_relaxed_anion_in_ωB97M-V": {"percent_on": {"Co 3d": 68, "Co 4s": 29}, "rms_radius_Å": 1.2, "without_that_electron_it_is_a": "quartet"}, "notes": ["CoCl2(OMe2)⁻ has 1 stretched or broken Co–O bond (4.29 Å). Without the long bond, its pieces are CoCl2 (Hirshfeld charge -0.92) and C2H6O (Hirshfeld charge -0.08).", "A spectrum is unlikely to show the adiabatic value, since that form is so unlike the neutral, and a barrier may lie between them."]}, "breaking": {"a_threshold_is": "The least energy that an electron has to bring, for two parts at rest in their lowest forms. An ion can appear later than that, since no barrier or rate of breaking is calculated, and attachment happens only at the molecule's resonances, which aren't calculated either. A negative threshold means that the step gives out energy. To break a bond into neutrals or an ion pair, an electron usually has to excite the molecule first, which can take several eV more than the energy given. Only the breaks that are listed were calculated, and another, such as one within a ligand or the loss of H2 or HX, may need less.", "breaks": [{"parts": [{"species": "CoCl(OMe2)", "name": "chloro(dimethyl ether)cobalt", "spins": {"CoCl(OMe2)": "triplet", "CoCl(OMe2)⁺": "quartet", "CoCl(OMe2)⁻": "quartet"}, "in_ωB97M-V_eV": {"adiabatic ionisation energy": 7.2}, "notes": ["CoCl(OMe2)⁻ has 1 stretched or broken Co–O bond (4.78 Å). Without the long bond, its pieces are CoCl (Hirshfeld charge -0.88) and C2H6O (Hirshfeld charge -0.12).", "In the search's def2-SVP, the lowest form with the neutral's bonds is a quartet 0.3 eV higher, which may not be a minimum."]}, {"species": "Cl", "name": "chlorine atom", "spins": {"Cl": "doublet", "Cl⁺": "triplet", "Cl⁻": "singlet"}, "in_ωB97M-V_eV": {"adiabatic ionisation energy": 12.99, "adiabatic electron affinity": 3.59}}], "thresholds": [{"bond dissociation energy at 0 K": "CoCl2(OMe2) → CoCl(OMe2) + Cl", "eV": {"ωB97M-V": 3.79, "PBE0-D3(BJ)": 3.87, "r²SCAN-D4": 3.78, "B2GP-PLYP-D3(BJ)": 3.66, "CCSD(T)": 3.82}, "agreement": "They agree on its sign, and span 0.21 eV (6% of ωB97M-V's).", "of_which_eV": {"zero-point": -0.04, "spin–orbit": -0.04}}, {"dissociative ionisation": "e⁻ + CoCl2(OMe2) → CoCl(OMe2)⁺ + Cl + 2 e⁻", "eV": {"ωB97M-V": 10.99, "PBE0-D3(BJ)": 10.9, "r²SCAN-D4": 10.99, "B2GP-PLYP-D3(BJ)": 10.87, "CCSD(T)": 10.94}, "agreement": "They agree on its sign, and span 0.12 eV (1% of ωB97M-V's).", "of_which_eV": {"zero-point": -0.03, "spin–orbit": -0.04}, "dissociation_energy_of_CoCl2(OMe2)⁺_into_these_in_ωB97M-V_eV": 1.76}, {"dissociative ionisation": "e⁻ + CoCl2(OMe2) → CoCl(OMe2) + Cl⁺ + 2 e⁻", "eV": {"ωB97M-V": 16.78, "PBE0-D3(BJ)": 16.84, "r²SCAN-D4": 16.81, "B2GP-PLYP-D3(BJ)": 16.55, "CCSD(T)": 16.72}, "agreement": "They agree on its sign, and span 0.29 eV (2% of ωB97M-V's).", "of_which_eV": {"zero-point": -0.04, "spin–orbit": -0.01}, "dissociation_energy_of_CoCl2(OMe2)⁺_into_these_in_ωB97M-V_eV": 7.55}, {"dissociative attachment": "e⁻ + CoCl2(OMe2) → CoCl(OMe2)⁻ (as loosely held pieces) + Cl", "of_which_eV": {"zero-point": -0.09, "spin–orbit": -0.04}, "dissociation_energy_of_CoCl2(OMe2)⁻_into_these_in_ωB97M-V_eV": 5.32}, {"dissociative attachment": "e⁻ + CoCl2(OMe2) → CoCl(OMe2) + Cl⁻", "eV": {"ωB97M-V": 0.21, "PBE0-D3(BJ)": 0.35, "r²SCAN-D4": 0.21, "B2GP-PLYP-D3(BJ)": 0.16, "CCSD(T)": 0.29}, "agreement": "They agree on its sign, and span 0.19 eV (90% of ωB97M-V's).", "of_which_eV": {"zero-point": -0.04, "spin–orbit": 0.0}, "dissociation_energy_of_CoCl2(OMe2)⁻_into_these_in_ωB97M-V_eV": 2.09}, {"ion pair": "e⁻ + CoCl2(OMe2) → CoCl(OMe2)⁺ + Cl⁻ + e⁻", "eV": {"ωB97M-V": 7.4, "PBE0-D3(BJ)": 7.38, "r²SCAN-D4": 7.42, "B2GP-PLYP-D3(BJ)": 7.36, "CCSD(T)": 7.42}, "agreement": "They agree on its sign, and span 0.06 eV (1% of ωB97M-V's).", "of_which_eV": {"zero-point": -0.03, "spin–orbit": 0.0}}]}, {"parts": [{"species": "CoCl2", "name": "cobalt dichloride", "spins": {"CoCl2": "quartet", "CoCl2⁺": "quintet", "CoCl2⁻": "triplet"}, "in_ωB97M-V_eV": {"adiabatic ionisation energy": 10.82, "adiabatic electron affinity": 2.53}}, {"species": "Me2O", "name": "dimethyl ether", "spins": {"Me2O": "singlet", "Me2O⁺": "doublet"}, "in_ωB97M-V_eV": {"adiabatic ionisation energy": 9.73}, "notes": ["No form of Me2O⁻ was found that holds its electron and lies less than 1 eV above Me2O, in ωB97X-D3(BJ) and without zero-point energy."]}], "thresholds": [{"bond dissociation energy at 0 K": "CoCl2(OMe2) → CoCl2 + Me2O", "eV": {"ωB97M-V": 0.87, "PBE0-D3(BJ)": 0.85, "r²SCAN-D4": 0.83, "B2GP-PLYP-D3(BJ)": 0.94, "CCSD(T)": 0.99}, "agreement": "They agree on its sign, and span 0.16 eV (18% of ωB97M-V's).", "of_which_eV": {"zero-point": -0.06, "spin–orbit": 0.0}}, {"dissociative ionisation": "e⁻ + CoCl2(OMe2) → CoCl2⁺ + Me2O + 2 e⁻", "eV": {"ωB97M-V": 11.7, "PBE0-D3(BJ)": 11.24, "r²SCAN-D4": 10.79, "B2GP-PLYP-D3(BJ)": 11.56, "CCSD(T)": 11.6}, "agreement": "They agree on its sign, and span 0.91 eV (8% of ωB97M-V's).", "of_which_eV": {"zero-point": -0.06, "spin–orbit": 0.01}, "dissociation_energy_of_CoCl2(OMe2)⁺_into_these_in_ωB97M-V_eV": 2.47}, {"dissociative ionisation": "e⁻ + CoCl2(OMe2) → CoCl2 + Me2O⁺ + 2 e⁻", "eV": {"ωB97M-V": 10.61, "PBE0-D3(BJ)": 10.44, "r²SCAN-D4": 10.29, "B2GP-PLYP-D3(BJ)": 10.76, "CCSD(T)": 10.91}, "agreement": "They agree on its sign, and span 0.62 eV (6% of ωB97M-V's).", "of_which_eV": {"zero-point": -0.16, "spin–orbit": 0.0}, "dissociation_energy_of_CoCl2(OMe2)⁺_into_these_in_ωB97M-V_eV": 1.38}, {"dissociative attachment": "e⁻ + CoCl2(OMe2) → CoCl2⁻ + Me2O", "eV": {"ωB97M-V": -1.66, "PBE0-D3(BJ)": -1.57, "r²SCAN-D4": -1.69, "B2GP-PLYP-D3(BJ)": -1.76, "CCSD(T)": -1.49}, "agreement": "They agree on its sign, and span 0.27 eV (16% of ωB97M-V's).", "of_which_eV": {"zero-point": -0.07, "spin–orbit": 0.0}, "dissociation_energy_of_CoCl2(OMe2)⁻_into_these_in_ωB97M-V_eV": 0.23}, {"ion pair": "e⁻ + CoCl2(OMe2) → CoCl2⁻ + Me2O⁺ + e⁻", "eV": {"ωB97M-V": 8.08, "PBE0-D3(BJ)": 8.02, "r²SCAN-D4": 7.77, "B2GP-PLYP-D3(BJ)": 8.07, "CCSD(T)": 8.43}, "agreement": "They agree on its sign, and span 0.66 eV (8% of ωB97M-V's).", "of_which_eV": {"zero-point": -0.17, "spin–orbit": 0.0}}]}], "notes": ["In ωB97M-V the lowest dissociative ionisation here is e⁻ + CoCl2(OMe2) → CoCl2 + Me2O⁺ + 2 e⁻, at 10.61 eV. It's the lowest in the other methods too.", "In ωB97M-V the lowest dissociative attachment here is e⁻ + CoCl2(OMe2) → CoCl2⁻ + Me2O, at -1.66 eV. It's the lowest in the other methods too."]}, "structures": [{"species": "CoCl2(OMe2)", "spin": "quartet", "⟨S²⟩_in_ωB97M-V": 3.76, "in_ωB97X-D3(BJ)": {"parts": [{"part": "Co", "count": 1, "Hirshfeld_charge_e": 0.4, "Hirshfeld_spin": 2.72}, {"part": "Cl", "count": 2, "distances_Å": {"Co–Cl": 2.157}, "Hirshfeld_charge_e": -0.3, "Hirshfeld_spin": 0.12}, {"part": "OMe2", "count": 1, "distances_Å": {"Co–O": 2.055}, "Hirshfeld_charge_e": 0.2, "Hirshfeld_spin": 0.06}], "angles_degrees": {"Cl–Co–Cl": [151], "Cl–Co–O": [103, 105]}, "zero_point_energy_eV": 2.307, "atoms_Å": "Co 0.000 0.000 0.000; Cl 1.169 0.388 1.771; Cl -1.893 -0.099 -1.040; C 1.110 -0.325 -2.841; O 1.367 -0.517 -1.445; C 2.757 -0.691 -1.152; H 0.033 -0.240 -2.961; H 1.486 -1.188 -3.396; H 1.607 0.586 -3.187; H 3.129 -1.570 -1.686; H 2.848 -0.828 -0.078; H 3.315 0.198 -1.461"}}, {"species": "CoCl2(OMe2)⁺", "spin": "quintet", "⟨S²⟩_in_ωB97M-V": 6.02, "spins_relaxed": ["singlet", "triplet", "quintet"], "electronic_energies_of_other_low_spins_over_this_one_eV": {"triplet": {"ωB97M-V": 0.51, "PBE0-D3(BJ)": 0.63, "r²SCAN-D4": 1.09, "B2GP-PLYP-D3(BJ)": 0.61, "note": "This is a mixture of spins (⟨S²⟩ is 2.84 in ωB97M-V), so the pure triplet's gap may differ much."}}, "starts_relaxed": {"by the learned potential": 48, "by DFT": 6}, "in_ωB97X-D3(BJ)": {"parts": [{"part": "Co", "count": 1, "Hirshfeld_charge_e": 0.55, "Hirshfeld_spin": 2.92}, {"part": "Cl", "count": 2, "distances_Å": {"Co–Cl": 2.044}, "Hirshfeld_charge_e": 0.01, "Hirshfeld_spin": 0.47}, {"part": "OMe2", "count": 1, "distances_Å": {"Co–O": 1.908}, "Hirshfeld_charge_e": 0.43, "Hirshfeld_spin": 0.14}], "angles_degrees": {"Cl–Co–Cl": [124], "Cl–Co–O": [118]}, "zero_point_energy_eV": 2.32, "atoms_Å": "Co 0.000 0.000 0.000; Cl 0.610 0.016 1.951; Cl -1.934 0.277 -0.603; C 1.029 -0.298 -2.775; O 1.323 -0.286 -1.345; C 2.738 -0.501 -1.052; H -0.039 -0.134 -2.891; H 1.316 -1.271 -3.173; H 1.597 0.505 -3.246; H 3.023 -1.475 -1.450; H 2.855 -0.477 0.029; H 3.308 0.301 -1.520"}}, {"species": "CoCl2(OMe2)⁻", "spin": "triplet", "⟨S²⟩_in_ωB97M-V": 2.03, "spins_relaxed": ["singlet", "triplet", "quintet"], "starts_relaxed": {"by the learned potential": 30, "by DFT": 5}, "in_ωB97X-D3(BJ)": {"parts": [{"part": "Co", "count": 1, "Hirshfeld_charge_e": -0.06, "Hirshfeld_spin": 1.93}, {"part": "Cl", "count": 2, "distances_Å": {"Co–Cl": 2.178}, "Hirshfeld_charge_e": -0.43, "Hirshfeld_spin": 0.04}, {"part": "OMe2", "count": 1, "distances_Å": {"Co–O": 4.286}, "Hirshfeld_charge_e": -0.08, "Hirshfeld_spin": -0.01}], "angles_degrees": {"Cl–Co–Cl": [176], "Cl–Co–O": [88]}, "zero_point_energy_eV": 2.262, "atoms_Å": "Co 0.000 0.000 0.000; Cl -1.446 1.523 -0.578; Cl 1.510 -1.507 0.440; C 0.794 -0.438 -3.563; O 1.847 0.467 -3.839; C 2.208 1.190 -2.677; H 1.088 -1.166 -2.796; H -0.099 0.090 -3.203; H 0.562 -0.959 -4.495; H 3.021 1.864 -2.955; H 1.360 1.773 -2.294; H 2.543 0.516 -1.879"}}], "notes_on_the_results": {"doubts": ["ωB97M-V is 0.35 eV from CCSD(T) for e⁻ + CoCl2(OMe2) → CoCl2⁻ + Me2O⁺ + e⁻, so the main value is unsure.", "In the reference determinant of B2GP-PLYP-D3(BJ), CoCl(OMe2) is a mixture of spins (⟨S²⟩ is 2.25, against 2.00 for a pure triplet), which makes B2GP-PLYP-D3(BJ) less sure.", "In the reference determinant of B2GP-PLYP-D3(BJ), CoCl2⁻ is a mixture of spins (⟨S²⟩ is 2.17, against 2.00 for a pure triplet), which makes B2GP-PLYP-D3(BJ) less sure.", "In r²SCAN-D4, CoCl2(OMe2) at the anion's structure slid away from the electronic state that it started in."]}, "run_times": ["ωB97X-D3(BJ) relaxations of a neutral species, with its vibrations, and its single points in four functionals and with spin–orbit coupling, and its ions at that structure, its Hartree–Fock orbitals and its dipole in small fields, in PySCF (12 atoms): 2,160 s on 8 vCPUs (Intel Xeon).", "CCSD(T) in a quadruple-zeta basis, in PySCF, 6 runs (12 atoms): 2,588 to 6,092 s each on 32 vCPUs (AMD EPYC, Intel Xeon).", "search over the ions' shapes, conformers and spins, with the learned potential OrbMol-v2, 4 runs (3 to 12 atoms): 22 to 85 s each on 4 vCPUs (AMD EPYC).", "ωB97X-D3(BJ) relaxations of a cation, with its vibrations, and its single points in four functionals and with spin–orbit coupling, in PySCF (12 atoms): 1,984 s on 8 vCPUs (Intel Xeon).", "ωB97X-D3(BJ) relaxations of an anion, with its vibrations, and its single points in four functionals and with spin–orbit coupling, in PySCF (12 atoms): 3,433 s on 8 vCPUs (AMD EPYC).", "search over shapes, conformers and spins, with the learned potential OrbMol-v2 (11 atoms): 44 s on 4 vCPUs (Intel Xeon).", "ωB97X-D3(BJ) relaxations of a neutral species, with its vibrations, and its single points in four functionals and with spin–orbit coupling, and its ions at that structure, its Hartree–Fock orbitals and its dipole in small fields, in PySCF, 4 runs (1 to 11 atoms): 20 to 2,467 s each on 4 vCPUs (AMD EPYC, Intel Xeon).", "CCSD(T) in a quadruple-zeta basis, in PySCF, 5 runs (11 atoms): 2,103 to 4,465 s each on 16 vCPUs (AMD EPYC).", "ωB97X-D3(BJ) relaxations of a cation, with its vibrations, and its single points in four functionals and with spin–orbit coupling, in PySCF, 4 runs (1 to 11 atoms): 14 to 1,347 s each on 4 vCPUs (AMD EPYC).", "ωB97X-D3(BJ) relaxations of an anion, with its vibrations, and its single points in four functionals and with spin–orbit coupling, in PySCF, 3 runs (1 to 11 atoms): 13 to 4,318 s each on 4 vCPUs (AMD EPYC).", "CCSD(T) in a quadruple-zeta basis, in PySCF, 5 runs (1 to 9 atoms): 6 to 179 s each on 4 vCPUs (AMD EPYC).", "CCSD(T) in a quadruple-zeta basis, in PySCF, 6 runs (3 atoms): 234 to 584 s each on 8 vCPUs (AMD EPYC, Intel Xeon).", "ωB97X-D3(BJ) relaxations of an anion, in PySCF (9 atoms): 27 s on 4 vCPUs (AMD EPYC)."]}